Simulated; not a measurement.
{"formula": "Sn2O(CO3)", "space_group": "P2_12_12_1", "property": "core-level shift in X-ray photoemission", "of": {"line": "O 1s", "reference": "IrO₂, in space group 136"}, "method": {"name": "r²SCAN without spin–orbit coupling, with a core electron taken out of one atom in a supercell of 56 atoms, and the valence electrons relaxed (ΔSCF). Our own script subtracts the reference crystal's result", "program": "VASP 6.6.1, with our DFT code and pydefect 0.10.1 for a charged supercell's images", "known_error": "In our tests on 16 lines of oxides with a gap, 11 shifts were 0.4 to 1.5 eV above the measured ones, by 1.1 on average, and the others, which were Ti's and those of the narrow-gap Bi₂O₂Se, were up to 0.8 below them."}, "notes": ["The hole leaves the supercell charged. The screening part includes a correction of +0.54 eV for its periodic images, with the electrons' permittivity of 3.5 to 4.2 that our DFT code gives in r²SCAN.", "Counted from the valence band's top, as the known error's measurements of such crystals are too, a shift tells as much of that top as of the atom's charge. Counted from the Fermi level, as most spectra are, the line would lie higher by up to that top's real distance from the conduction band. The top is r²SCAN's, whose error differs between kinds of state, so a small shift between two crystals with unlike tops may be the functional's.", "The sites of O are numbered as the structure lists them, and a value without a site is the mean over its atoms.", "A positive shift is a higher binding energy than the reference's. The initial-state part is from the level's depth in the ground state, and the screening part is positive where the hole is screened less well than in the reference. Satellites, vibrations and surfaces are left out.", "The level's depth is from the crystal's own cell, and the screening part from two runs of the supercell with the same settings, with the hole and without. There the hole's atom is a species of its own, and the others may have softer PAW files.", "The reference was calculated at its measured structure.", "The remaining notes are on the crystal's structure and ground state.", "The gap in r²SCAN is typically 20 to 30% too narrow, by our tests."], "structure": {"cell": {"a": 5.262, "b": 9.082, "c": 9.61}, "sites": [["Sn", "4a", 0.1719, 0.0988, 0.5003], ["Sn", "4a", 0.1907, 0.6794, 0.7091], ["C", "4a", 0.2611, 0.3567, 0.7382], ["O", "4a", 0.0193, 0.5885, 0.2129], ["O", "4a", 0.0666, 0.4412, 0.752], ["O", "4a", 0.1811, 0.697, 0.9279], ["O", "4a", 0.2327, 0.2162, 0.7499]], "relaxed_in": "r²SCAN", "starting_structure": "a guess, made by putting other elements into another crystal's structure, and relaxing or resizing it with learned potentials"}, "values": {"binding_energy_from_the_valence_band_top_eV": 530.16, "binding_energy_shift_eV": 0.16, "initial_state_part_eV": -1.72, "screening_part_eV": 1.88, "binding_energy_from_the_valence_band_top_by_site_eV": {"O1": 530.53, "O2": 530.6, "O3": 528.9, "O4": 530.62}, "binding_energy_shift_by_site_eV": {"O1": 0.53, "O2": 0.6, "O3": -1.1, "O4": 0.62}, "initial_state_part_by_site_eV": {"O1": -1.61, "O2": -1.47, "O3": -2.35, "O4": -1.44}, "screening_part_by_site_eV": {"O1": 2.14, "O2": 2.07, "O3": 1.26, "O4": 2.06}, "counted_from": "the valence band's top", "reference_counted_from": "the Fermi level"}, "ground_state": {"method": "r²SCAN", "program": "our DFT code", "energy_above_hull_meV_per_atom": 220, "magnetic_order": "none"}, "run_times": {"this_property": ["Our DFT code, r²SCAN DFPT permittivity and Born charges with their ground state (28 atoms, 24 k-points, further k-points of its own for the field's response): 25 s on 16 vCPUs (AMD EPYC).", "pydefect, image-charge correction: 2 s on 4 vCPUs (AMD EPYC).", "Its runs, timed or not, include those on its reference."]}}